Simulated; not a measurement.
{"formula": "AlTi4N3", "space_group": "P6_3/mmc", "property": "relaxed structure and ground state", "method": {"name": "optB88-vdW", "program": "VASP 6.6.1", "in_general": "The crystal is relaxed with density functional theory in VASP, a plane-wave PAW code, using optB88-vdW, a nonlocal van der Waals functional, with spin. DFT starts from a learned potential's guess (PET-MAD or PET-OMat) where that lies near the starting structure, and from the starting structure too where the guess goes far. A few collinear magnetic orders are tried wherever a moment survives, and the relaxation keeps the starting symmetry unless such an order lowers it. All this is at 0 K, for perfectly ordered crystals, without zero-point energy, spin–orbit coupling or a Hubbard U. VASP gives the energies, forces and stresses, and our own optimiser moves the atoms and the cell, with the stress corrected for the finite cutoff."}, "structure": {"cell": {"a": 2.991, "c": 23.409}, "sites": [["Al", "2c", "1/3", "2/3", 0.25], ["Ti", "4e", 0, 0, 0.1544], ["Ti", "4f", "1/3", "2/3", 0.0538], ["N", "2a", 0, 0, 0], ["N", "4f", "1/3", "2/3", 0.6056]], "relaxed_in": "optB88-vdW", "starting_structure": "a measured one from the Crystallography Open Database", "before_relaxation": {"space_group": "P6_3/mmc", "cell": {"a": 2.991, "c": 23.396}, "sites": [["Al", "2c", "1/3", "2/3", 0.25], ["Ti", "4e", 0, 0, 0.1547], ["Ti", "4f", "1/3", "2/3", 0.0542], ["N", "2a", 0, 0, 0], ["N", "4f", "1/3", "2/3", 0.605]]}}, "values": {"volume_Å3_per_atom": 11.33, "density_g_per_cm3": 4.77, "formation_energy_eV_per_atom": -1.641, "band_gap_eV": 0.0, "magnetic_order": "none"}, "measured": ["Measured at an unlisted temperature: a = 2.991 Å and c = 23.396 Å (Rawn et al., Materials Research Bulletin 35, 1785, 2000; COD 1526338). The relaxed volume is 0.1% larger. In the measured cell, the relaxed fractional coordinates put every atom within 0.02 Å of its measured place."], "notes_on_the_results": {"notes": ["Relaxed AlTi₄N₃: space group P6_3/mmc, 16 atoms in the primitive cell, 11.33 Å³ per atom, 4.77 g/cm³", "Neighbours: Al has 6 Ti at 2.83 Å and 6 Al at 2.99 Å [anticuboctahedron]. Ti1 has 3 N at 2.07 Å, 3 Al at 2.83 Å and 9 Ti (3 at 2.92 and 6 at 2.99 Å). Ti2 has 6 N (3 at 2.11 and 3 at 2.14 Å) and 12 Ti (3 at 2.92, 6 at 2.99 and 3 at 3.05 Å) [TiN₆ octahedron]. N1 has 6 Ti at 2.14 Å. N2 has 6 Ti (3 at 2.07 and 3 at 2.11 Å).", "Formation energy: −1.641 eV per atom, from fcc Al (space group Fm-3m), hcp Ti (space group P6_3/mmc) and N₂ molecules.", "Magnetism: no moments. No lower state came from starting with parallel spins.", "Band gap (optB88-vdW): none, as the valence and conduction bands overlap, by at least 0.34 eV. The density of states at the Fermi level, averaged over about 0.1 eV, is 0.16 per eV per atom."]}, "run_times": {"this_calculation": ["VASP, optB88-vdW single point, 4 runs (16 atoms): from 56 s (36 k-points, spin-polarised, light settings) to 2.6 min (242 k-points, spin-polarised, light settings) on 32 vCPUs (AMD EPYC), summing to 7.0 min.", "The learned potential PET-OMat, finite-difference Hessian to precondition DFT's relaxation (16 atoms): 15 s on 4 vCPUs (Intel Xeon).", "VASP, optB88-vdW relaxation (16 atoms, 200 k-points, 3 steps): 4.5 min on 32 vCPUs (AMD EPYC).", "VASP, optB88-vdW single point with band energies (16 atoms, 338 k-points, bands at 383 k-points): 14 min on 32 vCPUs (AMD EPYC).", "Together these used 14 vCPU-hours."]}}